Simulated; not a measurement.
{"reaction": "SiH2Cl2 → SiCl2 + H2", "what": "Reductive elimination of H–H from dichlorosilane (DCS), in the gas", "about": "Each species is calculated as one uncharged molecule in vacuum, in its lowest form found, whatever its form in a real solid, liquid or vapour. Molecules are chosen to fill series, and some have never been made.", "series": ["Reductive elimination of H–H from SiH2Z2, in the gas"], "method": {"program": "The DFT code, in Gaussian basis sets, with all electrons and scalar relativity (X2C).", "structures": "Shapes, conformers and spins were searched with the learned potential OrbMol-v2. The lowest few of each spin were then relaxed in PBE0-D3(BJ), which also gave the harmonic vibrations. That used x2c-TZVPPall on C and H, and the energies' basis on other atoms.", "energies": "Single points on those structures, each with a search for lower electronic states, in x2c-TZVPPall (quadruple zeta from K on) with added diffuse functions, and with no counterpoise correction. Open shells are unrestricted, and so is a singlet where that lowers it. Each species has the spin that is lowest in ωB97M-V, which is the main method. ωB97M(2) is a double hybrid.", "CCSD(T)": "On restricted Hartree–Fock orbitals, in x2c-TZVPPall, plus MP2's change on going to x2c-QZVPPall with added diffuse functions. Hf to Hg instead have cc-pwCVTZ-PP and cc-pwCVQZ-PP, with core potentials. The valence is correlated, with any shells just under it, and the rest is frozen. It isn't extrapolated to a complete basis.", "thermal_terms": "An ideal gas at 1 bar, of rigid rotors with PBE0-D3(BJ)'s unscaled harmonic vibrations. The entropy of modes under about 100 cm⁻¹ is damped by Grimme's formula. Only one conformer counts, so entropies and free energies of floppy molecules are rough. All the methods share these terms, and the spin–orbit shift.", "charges_and_bond_orders": "Intrinsic charges and spin populations come from the DFT code's own form of intrinsic atomic orbitals, and bond orders are Wiberg–Mayer indices in similar orbitals.", "spin_orbit_coupling": "Only degenerate radicals' first-order lowering is counted, from their PBE0 orbitals, or for a free atom from the DFT code's built-in PBE atom."}, "check_against_measurements": "On 16 measured enthalpies of reductive elimination (of H2, CH4, SiH4 or a halogen, mostly from groups 13 and 14), ωB97M-V is off by a mean of 11 kJ/mol (3.7%), and passes the marks that were set beforehand. Its changes between like molecules are 14% off, and 16 of the 16 clear ones have the right sign. The other methods' mean errors are PBE0-D3(BJ) 2.6% on 17, r²SCAN-D4 5.1% on 17, ωB97M(2) 2.3%, CCSD(T) 2.1% on 17. Cases that the two ωB97M functionals were probably fitted to don't count for those.", "check_of_the_search": "Of 139 random reactions that were searched again, with 2.5 times the effort and other random starts, 0 of 263 species and 2 of 32 saddles came out over 4 kJ/mol lower. The largest fall in a barrier was 41 kJ/mol (13%). The reaction enthalpies moved by a mean of 0.1 kJ/mol (0.04%). That leaves out 1 whose repeat hadn't ended.", "products_less_reactants": {"enthalpy_at_298_K_kJ_per_mol": {"ωB97M-V": 140.0, "PBE0-D3(BJ)": 154.7, "r²SCAN-D4": 156.2, "ωB97M(2)": 147.3, "CCSD(T)": 148.8}, "agreement": "The 5 values agree on its sign. They span 16 kJ/mol, or 12% of ωB97M-V's.", "its_parts_kJ_per_mol": {"ωB97M-V electronic energy": 152.1, "spin–orbit shift": 0.0, "PBE0-D3(BJ) zero-point energy": -19.9, "heating to 298 K": 7.8}, "PBE0-D3(BJ)_entropy_at_298_K_J_per_mol_K": 125, "ωB97M-V_Gibbs_energy_at_1_bar_kJ_per_mol": {"298 K": 103, "500 K": 77, "700 K": 50}, "D3(BJ)_dispersion's_part_of_PBE0's_value_kJ_per_mol": 2.6}, "barrier": {"path": "One step, in the reactant's spin, in which a hydrogen moves from the centre to the ligand, which leaves. No other mechanism was searched, and one may be faster.", "search": "It's the lowest found in 16 tries with the learned potential OrbMol-v2, refined in PBE0-D3(BJ). It was followed downhill to both sides in PBE0-D3(BJ) too.", "check_against_measurements": "A check on 9 measured activation energies (of β-hydride elimination from alkyls of B, Al and Ga, and of the decay of SiH4, Si2H6 and GeH4) missed its marks, as only 5 gave a saddle in PBE0. With ωB97M-V added for such saddles, 9 of the same cases give one, and ωB97M-V is off by a mean of 10 kJ/mol (6.3%), and most on Si2H6, whose saddle lies under its products. Its changes between like molecules are 83% off, and too few are clear for a verdict.", "from_the_separate_reactants_to_the_saddle_without_tunnelling": {"enthalpy_at_298_K_kJ_per_mol": {"ωB97M-V": 306.7, "PBE0-D3(BJ)": 293.6, "r²SCAN-D4": 290.0, "ωB97M(2)": 317.5, "CCSD(T)": 307.5}, "agreement": "The 5 values agree on its sign. They span 28 kJ/mol, or 9% of ωB97M-V's.", "its_parts_kJ_per_mol": {"ωB97M-V electronic energy": 318.1, "spin–orbit shift": 0.0, "PBE0-D3(BJ) zero-point energy": -11.5, "heating to 298 K": 0.1}, "PBE0-D3(BJ)_entropy_at_298_K_J_per_mol_K": 7, "ωB97M-V_Gibbs_energy_at_1_bar_kJ_per_mol": {"298 K": 305, "500 K": 303, "700 K": 302}, "D3(BJ)_dispersion's_part_of_PBE0's_value_kJ_per_mol": -0.1}, "saddle_in_PBE0-D3(BJ)": {"imaginary_wavenumber_cm⁻¹": 1400, "breaking": [{"bond": "Si–H", "length_Å": 1.697, "order": 0.76}, {"bond": "Si–H", "length_Å": 1.499, "order": 0.7}], "forming": [{"bond": "H–H", "length_Å": 1.194, "order": 0.19}], "moving_hydrogen's_intrinsic_charge_e": -0.02, "centre's_intrinsic_charge_e": 0.51, "atoms_Å": "Si 0.000 0.000 0.000; H 1.409 -0.662 -0.675; H 1.331 0.511 -0.462; Cl 0.047 -1.235 1.635; Cl -1.215 -0.754 -1.468"}}, "rates": {"method": "Transition-state theory for this one path, with no tunnelling or recrossing. It's capped where the step or its reverse would outrun the collisions of hard spheres 5 Å across. It's the forward rate alone, in the high-pressure limit, so a small molecule at a reactor's pressure can be far slower, and a surface far faster. The rates aren't checked against measurements, and an error of 10 kJ/mol changes one 8-fold at 300 °C. The methods share their entropies, whose error can be tenfold too, and isn't in the spread.", "200 °C": {"log10_of_the_rate_per_s": {"ωB97M-V": -20.5, "PBE0-D3(BJ)": -19.1, "r²SCAN-D4": -18.7, "ωB97M(2)": -21.7, "CCSD(T)": -20.6}, "spread_across_methods_in_powers_of_ten": 3.0, "in_ωB97M-V": {"set_by": "the saddle", "ΔH_kJ_per_mol": 306, "log10_of_the_prefactor_of_exp(−ΔH/RT)_per_s": 13.3}}, "300 °C": {"log10_of_the_rate_per_s": {"ωB97M-V": -14.5, "PBE0-D3(BJ)": -13.3, "r²SCAN-D4": -13.0, "ωB97M(2)": -15.5, "CCSD(T)": -14.6}, "spread_across_methods_in_powers_of_ten": 2.5, "in_ωB97M-V": {"set_by": "the saddle", "ΔH_kJ_per_mol": 306, "log10_of_the_prefactor_of_exp(−ΔH/RT)_per_s": 13.4}}, "400 °C": {"log10_of_the_rate_per_s": {"ωB97M-V": -10.3, "PBE0-D3(BJ)": -9.3, "r²SCAN-D4": -9.0, "ωB97M(2)": -11.2, "CCSD(T)": -10.4}, "spread_across_methods_in_powers_of_ten": 2.1, "in_ωB97M-V": {"set_by": "the saddle", "ΔH_kJ_per_mol": 306, "log10_of_the_prefactor_of_exp(−ΔH/RT)_per_s": 13.4}}}, "species": [{"species": "SiH2Cl2", "name": "dichlorosilane (DCS)", "formula": "H2Cl2Si", "spin": "singlet", "starts_relaxed": {"by the learned potential": 16, "by DFT, until clearly higher": 3}, "in_PBE0-D3(BJ)": {"bonds_to_the_centre": [{"ligand": "H", "count": 2, "distances_Å": {"Si–H": 1.474}, "bond_order": 0.9, "relaxed_force_constant_N_per_m": 296, "ligand's_intrinsic_charge_e": -0.12}, {"ligand": "Cl", "count": 2, "distances_Å": {"Si–Cl": 2.041}, "bond_order": 0.91, "relaxed_force_constant_N_per_m": 292, "ligand's_intrinsic_charge_e": -0.32}], "angles_degrees": {"Cl–Si–Cl": [110], "Cl–Si–H": [108, 109], "H–Si–H": [113]}, "centre's_charge_e": {"intrinsic": 0.88, "Bader": 2.83}, "dipole_moment_D": 1.18, "highest_filled_level_eV": -9.12, "orbital_gap_eV": 8.76, "zero_point_energy_kJ_per_mol": 53.5, "entropy_at_298_K_J_per_mol_K": 287, "strongest_harmonic_infrared_bands_[cm⁻¹,km/mol]": [[588, 163], [864, 216], [947, 95], [2267, 59], [2282, 73]], "atoms_Å": "Si 0.000 0.000 0.000; H 1.049 -0.837 -0.610; H 0.405 1.410 0.145; Cl -0.426 -0.746 1.852; Cl -1.660 -0.078 -1.185"}}, {"species": "SiCl2", "name": "silicon dichloride", "formula": "Cl2Si", "spin": "singlet", "spins_tried": ["singlet", "triplet"], "starts_relaxed": {"by the learned potential": 14, "by DFT, until clearly higher": 6}, "in_PBE0-D3(BJ)": {"bonds_to_the_centre": [{"ligand": "Cl", "count": 2, "distances_Å": {"Si–Cl": 2.078}, "bond_order": 1.06, "relaxed_force_constant_N_per_m": 239, "ligand's_intrinsic_charge_e": -0.29}], "angles_degrees": {"Cl–Si–Cl": [101]}, "centre's_charge_e": {"intrinsic": 0.58, "Bader": 1.5}, "dipole_moment_D": 0.9, "highest_filled_level_eV": -7.79, "orbital_gap_eV": 4.89, "zero_point_energy_kJ_per_mol": 7.3, "entropy_at_298_K_J_per_mol_K": 282, "strongest_harmonic_infrared_bands_[cm⁻¹,km/mol]": [[196, 2], [512, 273]], "atoms_Å": "Si 0.000 0.000 0.000; Cl -1.897 -0.780 0.335; Cl 0.814 -1.434 -1.265"}}, {"species": "H2", "name": "hydrogen", "formula": "H2", "smiles": "[H][H]", "spin": "singlet"}], "run_times": ["search over shapes, conformers and spins, with the learned potential OrbMol-v2, 3 runs (2 to 5 atoms): 10 to 15 s each on 4 vCPUs (AMD EPYC).", "PBE0-D3(BJ) relaxations and vibrations, in the DFT code, 3 runs (2 to 5 atoms): 3 to 43 s each on 4 vCPUs (AMD EPYC).", "single points in four functionals, with PBE0's charges and bond orders, in the DFT code, 4 runs (2 to 5 atoms): 10 to 18 s each on 4 vCPUs (AMD EPYC).", "CCSD(T) in a triple-zeta basis, and MP2 in a quadruple-zeta one, in the DFT code, 2 runs (5 atoms): 6 s each on 8 vCPUs (AMD EPYC).", "CCSD(T) in a triple-zeta basis, and MP2 in a quadruple-zeta one, in the DFT code, 2 runs (2 to 3 atoms): 3 to 5 s each on 4 vCPUs (AMD EPYC).", "search for the saddle point, with the learned potential OrbMol-v2 (5 atoms): 64 s on 4 vCPUs (AMD EPYC).", "PBE0-D3(BJ) saddle search and vibrations, in the DFT code (5 atoms): 40 s on 4 vCPUs (AMD EPYC)."]}